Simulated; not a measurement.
{"formula": "Ti4Ru5Al", "space_group": "P4/mmm", "property": "Mössbauer parameters", "of": {"nucleus": "99Ru"}, "method": {"name": "r²SCAN", "program": "dft", "known_error": "In our tests its isomer shifts missed 11 measured ones by 0.06 mm/s on average, of a range of 1.9."}, "notes": ["The parameters are for atoms at rest. Velocities are for the γ ray of 89.4 keV. The coupling is eQVzz, for the excited level's tabulated quadrupole moment Q of +231 mb (Stone, IAEA, INDC(NDS)-0833, 2021). A site's number counts its element's sites in the structure's order.", "The isomer shift is against Ru metal, from the density at the nucleus by a straight line that is fitted to the measured shifts of 11 sites. Four of those are complex ions, which we calculated in salts of our own choice. We haven't compared this nucleus's calculated couplings with measured ones."], "values": {"sites": {"Ru1": {"isomer_shift_mm_per_s": 0.03, "quadrupole_coupling_mm_per_s": -0.04, "Vzz_1e21_V_per_m2": -0.53, "asymmetry": 0, "Vzz_axis": "along c"}, "Ru2": {"isomer_shift_mm_per_s": 0.03, "quadrupole_coupling_mm_per_s": 0.0, "Vzz_1e21_V_per_m2": -0.044, "asymmetry": 0, "Vzz_axis": "along c"}, "Ru3": {"isomer_shift_mm_per_s": -0.2, "quadrupole_coupling_mm_per_s": -0.32, "Vzz_1e21_V_per_m2": -4.12, "asymmetry": 0, "Vzz_axis": "along c"}}, "mean_isomer_shift_mm_per_s": -0.06}, "structure": {"cell": {"a": 3.056, "c": 15.209}, "sites": [["Ti", "2g", 0, 0, 0.102], ["Ti", "2g", 0, 0, 0.306], ["Ru", "1c", 0.5, 0.5, 0], ["Ru", "2h", 0.5, 0.5, 0.2006], ["Ru", "2h", 0.5, 0.5, 0.4011], ["Al", "1b", 0, 0, 0.5]], "relaxed_in": "r²SCAN", "starting_structure": "a calculated one from the Open Quantum Materials Database"}, "ground_state": {"method": "r²SCAN", "program": "dft", "energy_above_hull_meV_per_atom": 11, "magnetic_order": "none"}, "notes_on_the_results": {"notes": ["By Löwdin's projections, Ru1's d orbitals hold 7.44 electrons, and dxy + dx²−y² − (dxz + dyz)/2 − dz² is 0.00, with z along the axis of Vzz; Ru2's d orbitals hold 7.42 electrons, and dxy + dx²−y² − (dxz + dyz)/2 − dz² is +0.02, with z along the axis of Vzz; Ru3's d orbitals hold 7.52 electrons, and dxy + dx²−y² − (dxz + dyz)/2 − dz² is −0.06, with z along the axis of Vzz. These counts move charge from anions to cations, so they compare only between sites with like neighbours, and to about 0.03 electron. A positive imbalance makes Vzz more positive, but uneven p orbitals, which aren't counted, often outweigh it."]}, "run_times": {"this_property": ["r²SCAN single point with electric field gradients (10 atoms, 2,888 k-points): 15 s on 16 vCPUs (AMD EPYC).", "r²SCAN single point with electric field gradients (10 atoms, 1,350 k-points): 30 s on 4 vCPUs (AMD EPYC).", "r²SCAN single point (10 atoms, 676 k-points): 23 s on 4 vCPUs (AMD EPYC).", "Together these used 7.5 vCPU-minutes."]}}